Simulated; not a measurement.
{"material": "amorphous SiO₂/largely crystalline HfO₂ with an oxide layer of 75% Sc and 25% Ga", "family": "dipole layers between amorphous silica and largely crystalline hafnia", "design": {"dopant": "Ga", "codopant": "Sc", "share": 75}, "added_cations_1e14_per_cm2": {"Ga": 1.81, "Sc": 5.44}, "method": "Learned potentials made this structure. NEP89 quenched the two films, and PET-MAD relaxed them, and then, with every mass set to 25 u, melted the middle of the stack at 5000 K, held it at 3200 K for 4.5 ps, cooled it to 1400 K in 9 ps and then to 100 K, and relaxed it. r²SCAN at 500 eV (PAW, Γ point, dipole correction) then relaxed it for up to 12 steps, towards 0.12 eV/Å. Atoms tagged 0 stayed where the potentials put them, and those tagged 2 moved as one body. The undoped stacks' and crystalline oxides' values were calculated beforehand in the DFT code, with the same PAW files. A threshold shift is the vacuum step of a blank, which is the same stack with a layer of HfO₂, less this stack's.", "check_against_measurements": "This method missed its check: for six elements, differences between mean shifts were 0.32 V off, where 0.25 was allowed and predicting no change gives 0.44. That supports a large change's direction, and not its size. The other quantities are unchecked. No measured shift was compared for Ga. Measured with Sc alone, in other stacks: −0.05 V for a whole film of its oxide, with fixed charge taken out (Adachi et al., ECS Transactions 11(4), 157, 2007).", "limits": "There is no silicon channel, gate metal or fixed charge, and the layer was put at the interface by hand. The potentials have no explicit long-range electrostatics. PET-MAD's energies favour large dipoles more than r²SCAN's do, so it probably exaggerates differences between layers. The slab's free faces can set its gap. The melt's height is fixed by an assumed volume for each oxide, which the added thickness mostly repeats.", "note": "This is one small glass. Its step scatters from glass to glass by 0.6 to 1.2 V, depending on the layer, so only the mean of many is a prediction. A state's shares are as the DFT code divides it among the atoms, and another division would give other shares.", "zero_of_the_shifts": "The blank only adds HfO₂ to HfO₂, which should shift nothing, yet its vacuum step lies 0.26 ± 0.05 V from that of the stack with no layer, for an unknown cause. So the zero of these shifts is unsure by about that much, and those from the blank were mostly more negative than the measured ones. This layer's mean shift is negative from the blank and positive from the stack with no layer, so the calculation doesn't show which way it moves a threshold.", "threshold_shift_of_all_cells_V": {"mean": -0.206, "standard_error": 0.065, "cells": 125, "mean_from_the_stack_with_no_layer": 0.062}, "r2SCAN": {"vacuum_step_hafnia_less_silica_eV": -1.44, "slab_gap_eV": 4.019, "highest_filled_state_shares": {"Si": 0.01, "O": 0.94, "Hf": 0.01, "Ga": 0.0, "Sc": 0.03}, "lowest_empty_state_shares": {"Si": 0.0, "O": 0.46, "Hf": 0.48, "Ga": 0.0, "Sc": 0.05}, "threshold_shift_V": -0.1, "largest_force_left_eV_per_angstrom": 0.103, "dopants": {"Ga": {"effective_coordination_number": 3.88, "oxygen_bond_angstrom": 1.835, "share_of_its_oxygens_on_Si": 0.25, "share_of_its_oxygens_on_Hf": 0.62}, "Sc": {"effective_coordination_number": 5.03, "oxygen_bond_angstrom": 2.105, "share_of_its_oxygens_on_Si": 0.36, "share_of_its_oxygens_on_Hf": 0.64}}, "Si_O_Si_bridges": 43, "oxygens_on_one_Si": 10, "O_O_bonds": 0}, "structure_from_the_learned_potentials": {"cell_angstrom": [10.5, 10.5, 29.0], "elements": "Si O Si O O O O Si Si Si O Si Si O O O O O Si O O O Si Si O O Si O O Si Si O Si O O O O O Si O O Si O O O O O Si Si O O O O Si Si O O O O O O Si Si O O O O Si O Si O O O Hf Hf O Hf Hf O Hf Hf O O O O O O O O O Hf Hf Hf O O O O O O O Hf Hf Hf Hf O O O O Hf O O O Hf O O Hf O O O O O Hf O O O O O Hf O O O O Hf O Hf Hf Hf Hf O O O O O Hf Ga O Sc O Sc O Sc Sc O O Ga O O O Sc O O Sc O O", "tags": "11111001000011011001110101010110000100111000010100101100000111001011101122211121121121111122211112121112121211111212221211212212111211111211122111111111111111111111", "positions_angstrom": [[6.392, 6.932, 9.763], [9.473, 2.163, 11.528], [1.053, 8.727, 12.305], [3.727, 0.91, 12.417], [7.21, 0.37, 9.983], [4.228, 0.771, 6.159], [3.615, 0.023, 8.514], [0.1, 6.677, 10.319], [8.544, 1.323, 6.275], [1.654, 8.799, 6.779], [7.317, 7.693, 6.256], [6.32, 3.353, 6.311], [8.102, 6.025, 11.824], [3.488, 8.902, 15.387], [10.498, 6.438, 8.7], [9.096, 6.837, 10.864], [0.655, 5.358, 11.064], [3.289, 8.769, 6.61], [4.272, 9.977, 7.129], [6.792, 8.41, 10.232], [2.118, 3.32, 12.072], [5.97, 5.191, 13.667], [1.027, 1.058, 5.99], [5.83, 2.974, 9.388], [3.034, 5.487, 8.176], [4.718, 2.021, 10.111], [7.544, 6.204, 6.899], [7.176, 3.041, 10.322], [8.376, 9.32, 8.139], [3.818, 0.827, 10.785], [6.537, 6.625, 14.083], [3.107, 3.1, 7.285], [0.102, 6.146, 7.12], [7.594, 2.522, 5.726], [7.888, 10.376, 5.859], [0.398, 3.703, 16.803], [9.104, 5.886, 6.592], [1.35, 9.315, 8.321], [1.878, 4.315, 10.844], [9.827, 0.092, 10.012], [0.48, 9.1, 15.765], [2.081, 4.222, 7.82], [1.308, 1.248, 7.596], [0.946, 4.78, 6.813], [2.177, 1.953, 5.212], [3.206, 5.277, 10.773], [8.712, 1.345, 7.919], [6.296, 9.809, 10.846], [7.343, 9.203, 6.859], [6.665, 4.953, 6.318], [8.733, 10.457, 12.533], [1.139, 9.95, 5.732], [4.684, 9.937, 10.622], [4.039, 5.548, 9.432], [8.544, 0.18, 9.043], [5.803, 9.532, 7.251], [6.145, 2.661, 7.789], [0.892, 7.412, 6.471], [7.179, 6.339, 8.478], [8.855, 9.801, 18.289], [1.605, 3.707, 9.317], [8.068, 2.998, 11.695], [2.012, 0.276, 8.707], [4.918, 3.121, 5.474], [0.905, 8.003, 10.843], [10.025, 1.533, 5.63], [2.24, 0.812, 10.228], [9.839, 0.559, 11.578], [5.193, 4.44, 9.296], [3.613, 2.255, 5.985], [4.803, 6.966, 9.447], [8.519, 4.495, 12.113], [1.907, 9.617, 21.939], [8.913, 7.946, 23.069], [0.174, 5.509, 21.461], [0.245, 6.205, 19.425], [8.911, 2.627, 20.832], [8.804, 2.598, 16.811], [8.922, 4.519, 21.966], [3.848, 5.508, 17.73], [5.43, 7.856, 19.31], [7.164, 6.7, 23.197], [3.727, 1.07, 16.895], [7.194, 1.081, 20.66], [5.411, 1.553, 22.643], [2.067, 6.641, 17.546], [7.053, 8.945, 19.688], [3.22, 3.799, 16.912], [3.656, 3.614, 20.392], [5.277, 6.921, 17.492], [3.654, 0.218, 22.476], [7.155, 0.217, 22.488], [5.41, 7.954, 23.063], [3.691, 8.832, 19.713], [5.329, 1.709, 18.947], [8.527, 9.592, 15.02], [1.924, 1.764, 18.813], [3.666, 9.14, 23.779], [8.765, 4.494, 17.729], [8.914, 1.549, 22.659], [0.127, 0.194, 18.748], [1.858, 2.32, 16.766], [3.599, 0.282, 18.835], [3.674, 5.512, 21.459], [3.681, 6.22, 19.555], [1.913, 1.553, 22.641], [7.272, 6.67, 15.555], [1.902, 7.047, 21.262], [7.152, 5.609, 17.315], [3.582, 1.08, 20.688], [0.135, 8.788, 19.718], [7.146, 3.782, 15.93], [1.912, 2.627, 20.849], [5.424, 4.526, 21.956], [8.878, 1.846, 18.828], [0.153, 0.215, 22.486], [5.404, 7.046, 21.257], [3.663, 6.698, 23.2], [2.523, 8.609, 12.984], [0.159, 9.135, 23.788], [5.448, 7.725, 13.777], [7.454, 0.392, 14.003], [7.153, 9.138, 23.788], [8.935, 7.045, 17.5], [1.923, 4.523, 21.958], [0.164, 6.695, 23.206], [7.168, 3.616, 20.434], [7.179, 5.51, 21.459], [0.173, 3.59, 20.425], [5.349, 9.73, 17.956], [4.728, 2.802, 14.764], [5.412, 9.618, 21.927], [7.146, 0.396, 18.71], [1.903, 9.72, 18.282], [0.04, 5.626, 17.38], [8.822, 7.921, 19.312], [5.424, 2.637, 20.834], [1.91, 7.949, 23.068], [5.57, 4.4, 17.888], [7.144, 6.331, 19.403], [0.154, 1.029, 20.634], [8.916, 7.042, 21.261], [8.907, 9.613, 21.942], [1.881, 7.822, 19.293], [4.628, 9.993, 16.238], [8.875, 1.713, 14.952], [9.28, 7.758, 15.018], [6.688, 5.992, 11.042], [4.448, 9.348, 13.426], [0.145, 7.998, 13.433], [5.302, 2.644, 16.869], [10.406, 0.323, 15.02], [6.313, 9.972, 12.448], [0.262, 6.418, 15.582], [6.329, 3.55, 14.246], [0.046, 1.133, 16.906], [0.688, 10.371, 12.244], [7.053, 1.437, 16.982], [3.057, 2.385, 13.54], [7.146, 2.418, 12.957], [7.969, 6.869, 13.224], [1.748, 7.922, 14.998], [5.616, 10.499, 14.817], [1.704, 1.658, 14.854]]}, "structure_after_r2SCAN": {"cell_angstrom": [10.5, 10.5, 29.0], "elements": "Si O Si O O O O Si Si Si O Si Si O O O O O Si O O O Si Si O O Si O O Si Si O Si O O O O O Si O O Si O O O O O Si Si O O O O Si Si O O O O O O Si Si O O O O Si O Si O O O Hf Hf O Hf Hf O Hf Hf O O O O O O O O O Hf Hf Hf O O O O O O O Hf Hf Hf Hf O O O O Hf O O O Hf O O Hf O O O O O Hf O O O O O Hf O O O O Hf O Hf Hf Hf Hf O O O O O Hf Ga O Sc O Sc O Sc Sc O O Ga O O O Sc O O Sc O O", "tags": "11111001000011011001110101010110000100111000010100101100000111001011101122211121121121111122211112121112121211111212221211212212111211111211122111111111111111111111", "positions_angstrom": [[6.361, 6.94, 9.735], [9.394, 2.208, 11.49], [0.929, 8.774, 12.234], [3.664, 0.896, 12.377], [7.174, 0.381, 9.937], [4.228, 0.771, 6.159], [3.615, 0.023, 8.514], [0.044, 6.695, 10.301], [8.544, 1.323, 6.275], [1.654, 8.799, 6.779], [7.317, 7.693, 6.256], [6.32, 3.353, 6.311], [8.033, 6.026, 11.788], [3.237, 8.861, 15.25], [10.498, 6.438, 8.7], [9.032, 6.816, 10.83], [0.63, 5.404, 11.071], [3.289, 8.769, 6.61], [4.272, 9.977, 7.129], [6.768, 8.416, 10.207], [2.02, 3.314, 12.016], [5.753, 5.22, 13.513], [1.027, 1.058, 5.99], [5.813, 2.987, 9.37], [3.034, 5.487, 8.176], [4.718, 2.02, 10.106], [7.544, 6.204, 6.899], [7.168, 3.08, 10.27], [8.376, 9.32, 8.139], [3.8, 0.835, 10.752], [6.33, 6.65, 13.924], [3.107, 3.1, 7.285], [0.102, 6.146, 7.12], [7.594, 2.522, 5.726], [7.888, 10.376, 5.859], [0.045, 3.715, 16.61], [9.104, 5.886, 6.592], [1.35, 9.315, 8.321], [1.831, 4.349, 10.817], [9.754, 0.072, 10.085], [0.175, 9.123, 15.678], [2.081, 4.222, 7.82], [1.308, 1.248, 7.596], [0.946, 4.78, 6.813], [2.177, 1.953, 5.212], [3.179, 5.281, 10.771], [8.712, 1.345, 7.919], [6.274, 9.817, 10.806], [7.343, 9.203, 6.859], [6.665, 4.953, 6.318], [8.85, 10.626, 12.8], [1.139, 9.95, 5.732], [4.649, 9.925, 10.632], [4.021, 5.556, 9.437], [8.544, 0.18, 9.043], [5.803, 9.532, 7.251], [6.145, 2.661, 7.789], [0.892, 7.412, 6.471], [7.179, 6.339, 8.478], [8.524, 9.828, 18.114], [1.569, 3.726, 9.304], [7.989, 3.028, 11.673], [2.012, 0.276, 8.707], [4.918, 3.121, 5.474], [0.789, 8.06, 10.773], [10.025, 1.533, 5.63], [2.227, 0.839, 10.206], [9.801, 0.625, 11.625], [5.162, 4.442, 9.286], [3.613, 2.255, 5.985], [4.774, 6.979, 9.426], [8.448, 4.511, 12.138], [1.575, 9.631, 21.727], [8.581, 7.96, 22.857], [-0.158, 5.523, 21.248], [0.002, 6.191, 19.217], [8.574, 2.643, 20.632], [8.55, 2.657, 16.672], [8.59, 4.534, 21.754], [3.512, 5.575, 17.475], [5.104, 7.887, 19.108], [6.831, 6.715, 22.985], [3.407, 1.094, 16.712], [6.855, 1.103, 20.456], [5.079, 1.568, 22.431], [1.766, 6.751, 17.282], [6.718, 8.978, 19.506], [2.85, 3.854, 16.703], [3.323, 3.633, 20.195], [4.97, 6.963, 17.298], [3.322, 0.232, 22.264], [6.823, 0.232, 22.275], [5.078, 7.968, 22.85], [3.37, 8.856, 19.537], [5.012, 1.752, 18.742], [8.179, 9.61, 15.034], [1.61, 1.79, 18.635], [3.333, 9.154, 23.567], [8.467, 4.551, 17.615], [8.581, 1.564, 22.447], [-0.194, 0.197, 18.546], [1.525, 2.34, 16.594], [3.271, 0.305, 18.651], [3.342, 5.527, 21.247], [3.328, 6.222, 19.321], [1.58, 1.568, 22.429], [6.972, 6.711, 15.427], [1.57, 7.061, 21.05], [6.834, 5.616, 17.141], [3.268, 1.109, 20.488], [-0.192, 8.786, 19.514], [6.908, 3.837, 15.789], [1.579, 2.646, 20.648], [5.092, 4.54, 21.744], [8.534, 1.869, 18.64], [-0.18, 0.23, 22.274], [5.072, 7.06, 21.044], [3.331, 6.713, 22.988], [2.383, 8.552, 12.883], [-0.173, 9.15, 23.575], [5.282, 7.754, 13.539], [7.203, 0.457, 14.028], [6.821, 9.153, 23.576], [8.665, 7.094, 17.31], [1.59, 4.538, 21.746], [-0.168, 6.709, 22.994], [6.834, 3.641, 20.226], [6.846, 5.524, 21.247], [-0.164, 3.602, 20.227], [5.027, 9.764, 17.795], [4.529, 2.828, 14.63], [5.08, 9.633, 21.715], [6.817, 0.423, 18.5], [1.588, 9.746, 18.111], [-0.276, 5.645, 17.199], [8.48, 7.965, 19.112], [5.091, 2.656, 20.635], [1.577, 7.963, 22.856], [5.22, 4.441, 17.657], [6.822, 6.362, 19.205], [-0.183, 1.039, 20.427], [8.584, 7.057, 21.049], [8.575, 9.627, 21.73], [1.567, 7.844, 19.085], [4.31, 10.008, 16.077], [8.64, 1.787, 14.852], [9.003, 7.806, 14.955], [6.627, 5.981, 11.003], [4.254, 9.347, 13.266], [-0.059, 8.129, 13.342], [4.999, 2.655, 16.704], [10.113, 0.316, 14.796], [6.358, 10.014, 12.392], [-0.047, 6.415, 15.4], [6.124, 3.591, 14.103], [-0.251, 1.152, 16.743], [0.693, 10.435, 12.176], [6.735, 1.435, 16.749], [2.872, 2.338, 13.474], [6.98, 2.453, 12.861], [7.82, 6.887, 13.162], [1.461, 7.924, 14.931], [5.309, 10.52, 14.675], [1.429, 1.65, 14.702]]}, "run_times": ["melt and quench of 2 cells with the learned potential PET-MAD, 64 runs (164 atoms): 4,152 to 5,146 s each on 4 vCPUs (AMD EPYC).", "r²SCAN relaxation, 127 runs (164 atoms): 97 to 1,127 s each on 16 vCPUs (AMD EPYC, Intel Xeon).", "HSE06 single point, 4 runs (164 atoms): 407 to 981 s each on 16 vCPUs (AMD EPYC, Intel Xeon)."]}